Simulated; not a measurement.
{"formula": "MgNi3N", "space_group": "Pm-3m", "property": "orbital make-up of the electronic states", "method": {"name": "r²SCAN, with Löwdin's projections of the states", "program": "our DFT code", "known_error": "In our tests on 61 crystals, our DFT code and VASP agreed within 0.05 eV on a centre and 1 point on a share nine times in ten, but another choice of orbitals often changes a share by 10 to 60% of itself, and typically moves a centre by 0.1 eV, or by 0.3 for an early metal's d and 0.7 for a metal's p."}, "notes": ["Our DFT code projects the states on free atoms' orbitals, made orthogonal by Löwdin's method, and our own script averages over energy, so counts and shares are approximate.", "A shell's centre is the mean energy of the middle 80% of its filled states, over all its element's atoms, and its marks are the means around their 10% and 90% points. Its count includes its share of the bonds, so a formally empty shell has one too.", "What a shell has below the lowest energy that is counted, as in the 2s bands of N, O and F, is left out, so its count can be short.", "Energies are from the Fermi level, and states are counted down to −12 eV. A shell may have gaps between its marks, so its centre is a mean and needn't be a level. Weight in a distant band can pull a mark far out, and the centre too.", "Densities of states are of both spins, and are converged to about 5%, except beside narrow peaks and in dips. Those at the Fermi level are averaged over about 0.1 eV, so beside a steep edge they take in its tail.", "The rest of the states lies in shells that aren't named, such as most elements' outer s, or in no orbital, as between the atoms. Most metals' empty p shells aren't projected on, so their neighbours' counts and shares take in part of that weight."], "values": {"filled_shells": {"Ni 3d": {"electrons_per_atom": 8.9, "centre_eV": -1.93, "lower_mark_eV": -4.0, "upper_mark_eV": -0.6}, "N 2p": {"electrons_per_atom": 4.4, "centre_eV": -6.75, "lower_mark_eV": -8.1, "upper_mark_eV": -3.0}}, "states_at_the_fermi_level_per_eV_per_atom": 0.58, "mean_states_per_eV_per_atom_in_ranges_from_the_fermi_level": {"−1.5 to 0 eV": 1.46, "−0.3 to 0 eV": 1.08, "0 to 0.3 eV": 0.5, "0 to 1.5 eV": 0.23}, "shares_at_the_fermi_level_percent": {"Ni 3d": 75, "N 2p": 16, "the rest": 9}, "states_at_the_fermi_level_per_eV_per_atom_of_its_element": {"Ni 3d": 0.72, "N 2p": 0.46}}, "structure": {"cell": {"a": 3.777}, "sites": [["Mg", "1a", 0, 0, 0], ["Ni", "3c", 0, 0.5, 0.5], ["N", "1b", 0.5, 0.5, 0.5]], "relaxed_in": "r²SCAN", "starting_structure": "a calculated one from the Alexandria database"}, "ground_state": {"method": "r²SCAN", "program": "our DFT code", "energy_above_hull_meV_per_atom": 107, "magnetic_order": "none"}, "notes_on_the_results": {"notes": ["Within 1.5 eV of the Fermi level the density of states, per eV and atom and averaged over about 0.1 eV, is highest (2.37) at −1.25 eV. It stays above half of that from −2.12 to −0.68 eV, which reaches beyond those 1.5 eV. Within 1.5 eV of the Fermi level it is lowest (0.11) at +0.70 eV."]}, "run_times": {"this_property": ["Our DFT code, r²SCAN single point with density of states (5 atoms, 10×10×10 k-mesh, 17×17×17 k-mesh for the density of states): 14 s on 4 vCPUs (Intel Xeon)."]}}